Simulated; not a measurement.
{"formula": "ZrMoAl6", "space_group": "P4/mmm", "property": "plasma frequency and Fermi velocity", "method": {"name": "r²SCAN", "program": "The DFT code and BoltzTraP2 26.3.1", "known_error": "In our tests on 28 metals, its plasma frequencies missed the measured ones by 13% in the median and were mostly too high, most of all in the magnets Fe and FeSn, at 1.7 and 2.6 times the measured."}, "notes": ["BoltzTraP2 interpolated the bands from 400 irreducible k-points. The sums over the Fermi surface are at 300 K, without spin–orbit coupling. The plasma frequency is Drude's, unscreened. All electrons are taken to have one mean free path λ, which isn't calculated. Correlations that make electrons heavier are left out."], "values": {"plasma_frequency_eV": 2.49, "rms_fermi_velocity_1e5_m_per_s": 3.54, "resistivity_times_mean_free_path_1e-16_ohm_m2": 31.1, "lowest_plasma_frequency_eV": 2.41, "highest_plasma_frequency_eV": 2.53, "resistivity_times_mean_free_path_along_best_axis_1e-16_ohm_m2": 29.8, "resistivity_times_mean_free_path_along_worst_axis_1e-16_ohm_m2": 34.2}, "structure": {"cell": {"a": 3.858, "c": 8.609}, "sites": [["Zr", "1a", 0, 0, 0], ["Mo", "1d", 0.5, 0.5, 0.5], ["Al", "1b", 0, 0, 0.5], ["Al", "1c", 0.5, 0.5, 0], ["Al", "4i", 0, 0.5, 0.2564]], "relaxed_in": "r²SCAN", "starting_structure": "a calculated one from the Materials Project"}, "ground_state": {"method": "r²SCAN", "program": "dft", "energy_above_hull_meV_per_atom": 27, "magnetic_order": "none"}, "notes_on_the_results": {"notes": ["The plasma frequency is 2.53 eV in the ab plane and 2.41 along c, with a root mean square of 2.49. On their own k-mesh, these sums have 0.30 states per eV and atom at the Fermi level.", "The resistivity times λ is 29.8 × 10⁻¹⁶ Ω m² in the ab plane and 34.2 along c, with a harmonic mean of 31.1."]}, "run_times": {"this_property": ["r²SCAN single point with band energies, 2 runs (8 atoms, 384 k-points): 8 s (bands at 72 k-points) and 8 s (bands at 164 k-points) on 4 vCPUs (AMD EPYC).", "r²SCAN single point with band energies, 3 runs (8 atoms, 384 k-points): from 5 s to 7 s (both of those: bands at 320 k-points) on 16 vCPUs (AMD EPYC), summing to 19 s.", "BoltzTraP2, band interpolation and Boltzmann transport, 3 runs (8 atoms, 4 bands): from 6 s (72 irreducible k-points) to 7 s (164 irreducible k-points) on 4 vCPUs (AMD EPYC), summing to 19 s.", "Together these used 7.4 vCPU-minutes."]}}